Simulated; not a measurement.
{"material": "amorphous Lu₁O₁.₂₉N₀.₁₄ on monolayer MoS₂", "family": "amorphous insulators on monolayer channels", "design": {"channel": "MoS2", "host": "Lu", "guest": null, "share": 0.3, "nitrogen": 0.1}, "what": "one periodic stack of amorphous Lu₁O₁.₂₉N₀.₁₄ and monolayer MoS₂, with two interfaces", "formula": "Lu45Mo12H8N7O61S24", "method": "A stack is periodic, with one perfect trigonal prismatic sheet of 12 formula units between the two faces of a film of the insulator. The film was melted and quenched alone by the learned potential PET-MAD, with every mass set to 25 u, and four hydrogens on each face, which extra anions balance (two H₂O in an oxide). Restraints kept it within 21 Å, the anions apart, and each hydrogen on an anion near its face. That potential, with D3's dispersion, laid the sheet on the film and set the stack's height. Then r²SCAN+rVV10 relaxed its atoms for up to about eight steps at Γ, and r²SCAN at one other k-point lined up the sheet and the film's middle by the potentials at their atoms. The insulator's edges are medians over 6 cells of the glass alone, which PET-MAD quenched and r²SCAN relaxed. They are from PBE0 with 1/ε∞ of exact exchange, in one snapshot of PET-MAD's zero-point and 300 K vibrations. The sheet is cut from the 2H crystal, as r²SCAN+rVV10 relaxes that. Its edges are the free sheet's in HSE06, each moved as spin–orbit coupling moves r²SCAN's. The code is our DFT code, but for the crystal, the spin–orbit shifts and the glass's ε∞, which are VASP's.", "check_against_measurements": {"summary": "This method failed its check, against 20 barriers for holes by photoemission on MoS₂ and WS₂ of one or more layers. A change of insulator was 1.31 eV off (root mean square), where 0.5 was allowed and predicting no change gives 1.28. The values were 1.0 eV off, and the worst, one each of TiO₂ and ZnO, 2.5 eV. Three changes of channel on silica were 0.95 eV off, against 0.57. Six conduction edges by internal photoemission were from 0.4 eV too low to 1.4 eV too high. These figures are from before hydrogen was tethered to the anions in the melt. The channel's gap, which the barrier for electrons subtracts, is unchecked, as are the density, the permittivity and the bonds.", "properties": {}}, "caveats": ["The barriers rest on the dipoles of the film's faces, which the potential and the assumed amount of hydrogen set, and the standard errors leave that out. The potential feels no long-range field, and nothing keeps a film unpolarised. So a stack's barriers are for the film's middle, between faces whose own can differ by 2 eV. An insulator that is grown on a sheet may meet it quite differently, and its screening of the sheet's gap isn't included.", "A stack has a gap if r²SCAN gives it over 0.3 eV at its one k-point. The others are averaged in, and the mean is unsound if they are the majority.", "By our own rule, a cell is partly crystallised if its cations' strongest Bragg peak is over half a perfect crystal's. Glassy ones have 0.15 to 0.4 of it, and some lie between.", "The hybrid's gaps of these glasses can miss those of real films by about 2 eV either way. Silica's is 9.9 eV against a measured 8.9 (Afanas'ev and Stesmans, 2000).", "The quick quench leaves defects in some films, such as molecules of water, or silicon with under four anions."], "this_stack": {"electron_barrier_ev": 2.117, "hole_barrier_ev": -0.032, "r2scan_gap_at_one_k_point_ev": 0.473}, "mean_of_all_stacks": {"electron_barrier_ev": null, "hole_barrier_ev": null, "percent_with_a_gap": 25.0}, "partly_crystallised": false, "strongest_bragg_peak_of_the_cations": 0.243, "closest_pair_across_without_hydrogen": {"atoms": "S–N", "angstrom": 1.6}, "hydrogens_on_no_anion": 0, "oxygens_with_two_or_more_hydrogens": 0, "quench_ps": 15.3, "structure_from_learned_potential": {"lattice_angstrom": [[11.0, 0.0, 0.0], [-5.5, 9.526, 0.0], [0.0, 0.0, 23.276]], "sites_fractional": [["Mo", 0.1858, 0.7146, 0.0397], ["S", 0.8519, 0.3821, 0.9741], ["S", 0.8497, 0.3968, 0.112], ["Mo", 0.3469, 0.045, 0.0384], ["S", 0.0175, 0.7136, 0.9721], ["S", 0.0166, 0.7177, 0.1042], ["Mo", 0.182, 0.2134, 0.0402], ["S", 0.8464, 0.8815, 0.9727], ["S", 0.8501, 0.8806, 0.1055], ["Mo", 0.3499, 0.5482, 0.0405], ["S", 0.0156, 0.22, 0.9759], ["S", 0.0153, 0.2145, 0.1088], ["Mo", 0.5164, 0.8811, 0.0402], ["S", 0.1806, 0.5446, 0.9744], ["S", 0.1868, 0.5513, 0.1083], ["Mo", 0.5147, 0.3819, 0.0381], ["S", 0.1821, 0.0483, 0.9711], ["S", 0.1817, 0.0449, 0.1059], ["Mo", 0.68, 0.713, 0.0394], ["S", 0.3473, 0.3808, 0.973], ["S", 0.3504, 0.3808, 0.106], ["Mo", 0.8495, 0.0496, 0.0406], ["S", 0.5141, 0.7139, 0.9731], ["S", 0.517, 0.7153, 0.1073], ["Mo", 0.6882, 0.2204, 0.0419], ["S", 0.351, 0.8795, 0.9719], ["S", 0.3512, 0.8826, 0.1066], ["Mo", 0.8473, 0.5467, 0.0394], ["S", 0.5186, 0.2147, 0.9728], ["S", 0.5137, 0.2151, 0.1041], ["Mo", 0.017, 0.883, 0.0379], ["S", 0.6813, 0.5472, 0.9714], ["S", 0.6796, 0.5468, 0.1057], ["Mo", 0.0141, 0.3852, 0.0442], ["S", 0.6841, 0.0501, 0.974], ["S", 0.6835, 0.049, 0.1073], ["O", 0.0402, 0.8242, 0.4122], ["Lu", 0.907, 0.7229, 0.5053], ["Lu", 0.2848, 0.8833, 0.4198], ["Lu", 0.4892, 0.8238, 0.514], ["Lu", 0.1777, 0.7068, 0.7117], ["Lu", 0.2623, 0.3646, 0.2974], ["O", 0.39, 0.4505, 0.3743], ["O", 0.9998, 0.728, 0.5874], ["O", 0.1373, 0.302, 0.5997], ["Lu", 0.6559, 0.1802, 0.4424], ["N", 0.5455, 0.239, 0.3805], ["O", 0.8636, 0.8873, 0.7629], ["O", 0.5588, 0.0179, 0.7126], ["Lu", 0.8849, 0.5459, 0.6459], ["Lu", 0.7457, 0.2148, 0.7533], ["O", 0.9653, 0.3119, 0.7639], ["O", 0.259, 0.2264, 0.2311], ["O", 0.96, 0.0919, 0.8605], ["O", 0.1277, 0.6623, 0.233], ["Lu", 0.9505, 0.2139, 0.3781], ["Lu", 0.0958, 0.2276, 0.7888], ["N", 0.5379, 0.8582, 0.3044], ["Lu", 0.9443, 0.6993, 0.2247], ["O", 0.9827, 0.9454, 0.5165], ["N", 0.4503, 0.418, 0.6155], ["O", 0.718, 0.019, 0.791], ["O", 0.7741, 0.575, 0.4235], ["Lu", 0.5973, 0.671, 0.6197], ["O", 0.816, 0.8803, 0.6232], ["O", 0.3067, 0.8562, 0.5157], ["Lu", 0.7678, 0.893, 0.8423], ["Lu", 0.2418, 0.0505, 0.2814], ["O", 0.2151, 0.1578, 0.3489], ["O", 0.6899, 0.8453, 0.4767], ["O", 0.1158, 0.2604, 0.4382], ["O", 0.3808, 0.2043, 0.7238], ["O", 0.5491, 0.1914, 0.5167], ["Lu", 0.4278, 0.5747, 0.7687], ["Lu", 0.563, 0.374, 0.6857], ["O", 0.1685, 0.5008, 0.5117], ["O", 0.5105, 0.1888, 0.6238], ["O", 0.4477, 0.3996, 0.4893], ["O", 0.5119, 0.9531, 0.4338], ["Lu", 0.0716, 0.8964, 0.7881], ["O", 0.4027, 0.659, 0.5816], ["O", 0.2409, 0.3848, 0.7228], ["O", 0.7104, 0.2997, 0.28], ["O", 0.7543, 0.3833, 0.7062], ["O", 0.561, 0.1738, 0.8197], ["O", 0.0115, 0.6081, 0.4936], ["O", 0.4541, 0.1133, 0.2326], ["Lu", 0.9322, 0.4251, 0.2653], ["Lu", 0.5611, 0.6742, 0.2794], ["Lu", 0.5891, 0.3952, 0.5524], ["O", 0.8782, 0.7458, 0.8402], ["O", 0.7968, 0.3981, 0.5733], ["Lu", 0.9858, 0.5901, 0.401], ["Lu", 0.3405, 0.0518, 0.5477], ["O", 0.607, 0.729, 0.7086], ["Lu", 0.3783, 0.2639, 0.4144], ["O", 0.6925, 0.6214, 0.5359], ["N", 0.8414, 0.4353, 0.1793], ["Lu", 0.6822, 0.1639, 0.5959], ["O", 0.3111, 0.394, 0.8337], ["Lu", 0.247, 0.2408, 0.6589], ["Lu", 0.7629, 0.6665, 0.7456], ["Lu", 0.0107, 0.8877, 0.6416], ["Lu", 0.9498, 0.3902, 0.5121], ["O", 0.9001, 0.3657, 0.4222], ["Lu", 0.2458, 0.5069, 0.4236], ["Lu", 0.5572, 0.0818, 0.3148], ["O", 0.2749, 0.8309, 0.6395], ["O", 0.3276, 0.9434, 0.3289], ["Lu", 0.7685, 0.9652, 0.701], ["Lu", 0.1806, 0.6789, 0.5696], ["O", 0.3329, 0.694, 0.756], ["Lu", 0.3797, 0.0236, 0.6852], ["O", 0.5656, 0.4625, 0.2678], ["Lu", 0.4095, 0.2569, 0.8102], ["O", 0.7759, 0.7569, 0.2427], ["Lu", 0.6567, 0.8974, 0.3853], ["O", 0.4275, 0.6413, 0.4635], ["N", 0.9883, 0.7392, 0.7142], ["O", 0.8086, 0.1687, 0.516], ["Lu", 0.4798, 0.8922, 0.7899], ["Lu", 0.8942, 0.7986, 0.3433], ["O", 0.8984, 0.9884, 0.378], ["O", 0.0768, 0.5353, 0.6466], ["Lu", 0.5978, 0.611, 0.4494], ["Lu", 0.3065, 0.7354, 0.3009], ["Lu", 0.0736, 0.0404, 0.4378], ["Lu", 0.6071, 0.3399, 0.2119], ["O", 0.6222, 0.9484, 0.5817], ["N", 0.8971, 0.5864, 0.3078], ["O", 0.1971, 0.1058, 0.8162], ["O", 0.7179, 0.5854, 0.6582], ["O", 0.042, 0.8845, 0.2708], ["O", 0.733, 0.1141, 0.3682], ["O", 0.8197, 0.1736, 0.6637], ["Lu", 0.6751, 0.4461, 0.3414], ["Lu", 0.8189, 0.9857, 0.5427], ["O", 0.0381, 0.1115, 0.7016], ["Lu", 0.0376, 0.3313, 0.6752], ["O", 0.5631, 0.4694, 0.7686], ["O", 0.5502, 0.7504, 0.8287], ["O", 0.2729, 0.0687, 0.4633], ["O", 0.0524, 0.3403, 0.3068], ["O", 0.2178, 0.0485, 0.6207], ["O", 0.2723, 0.9034, 0.7644], ["N", 0.208, 0.6646, 0.384], ["O", 0.3411, 0.5695, 0.2684], ["Lu", 0.3146, 0.4489, 0.5511], ["O", 0.6677, 0.7048, 0.3601], ["H", 0.1676, 0.6583, 0.1964], ["H", 0.2541, 0.2399, 0.1905], ["H", 0.4399, 0.0511, 0.2007], ["H", 0.8176, 0.8519, 0.2286], ["H", 0.3143, 0.4154, 0.8741], ["H", 0.0291, 0.0857, 0.8839], ["H", 0.597, 0.1829, 0.8583], ["H", 0.8758, 0.6891, 0.8721]]}, "structure_after_r2scan": {"lattice_angstrom": [[11.0, 0.0, 0.0], [-5.5, 9.526, 0.0], [0.0, 0.0, 23.276]], "sites_fractional": [["Mo", 0.1593, 0.7566, 0.0386], ["S", 0.8284, 0.4292, 0.9671], ["S", 0.8268, 0.4305, 0.1093], ["Mo", 0.3184, 0.0856, 0.0384], ["S", 0.9933, 0.7568, 0.9717], ["S", 0.9919, 0.7552, 0.1059], ["Mo", 0.1593, 0.2589, 0.0395], ["S", 0.8223, 0.9225, 0.9728], ["S", 0.8252, 0.9245, 0.1063], ["Mo", 0.3319, 0.5947, 0.0391], ["S", 0.9909, 0.2577, 0.9725], ["S", 0.9914, 0.257, 0.1081], ["Mo", 0.4909, 0.9235, 0.0396], ["S", 0.1575, 0.5878, 0.9724], ["S", 0.1588, 0.5878, 0.104], ["Mo", 0.4927, 0.4253, 0.038], ["S", 0.1558, 0.0907, 0.9719], ["S", 0.1557, 0.0898, 0.1063], ["Mo", 0.658, 0.7553, 0.0399], ["S", 0.3253, 0.4252, 0.9727], ["S", 0.3277, 0.4258, 0.1058], ["Mo", 0.8256, 0.0922, 0.0395], ["S", 0.4955, 0.7607, 0.9717], ["S", 0.4945, 0.7596, 0.1077], ["Mo", 0.676, 0.2708, 0.0391], ["S", 0.3256, 0.9223, 0.9716], ["S", 0.3237, 0.9223, 0.1057], ["Mo", 0.8239, 0.5872, 0.0379], ["S", 0.4945, 0.2565, 0.9721], ["S", 0.4931, 0.2564, 0.1032], ["Mo", 0.9913, 0.9236, 0.0391], ["S", 0.6574, 0.5899, 0.9707], ["S", 0.6573, 0.5867, 0.1065], ["Mo", 0.981, 0.4211, 0.0394], ["S", 0.6603, 0.092, 0.9721], ["S", 0.6598, 0.0922, 0.1073], ["O", 0.0522, 0.8126, 0.4143], ["Lu", 0.9203, 0.7108, 0.5048], ["Lu", 0.2893, 0.8627, 0.4212], ["Lu", 0.5024, 0.8148, 0.5162], ["Lu", 0.1828, 0.7036, 0.7153], ["Lu", 0.2687, 0.351, 0.2961], ["O", 0.392, 0.4326, 0.3732], ["O", 0.0152, 0.7167, 0.5861], ["O", 0.1374, 0.2772, 0.6058], ["Lu", 0.6646, 0.1674, 0.4419], ["N", 0.5579, 0.2303, 0.3787], ["O", 0.837, 0.8797, 0.7555], ["O", 0.5651, 0.9951, 0.7159], ["Lu", 0.8959, 0.5387, 0.6461], ["Lu", 0.7594, 0.2021, 0.7567], ["O", 0.9765, 0.2942, 0.7674], ["O", 0.2964, 0.2222, 0.2308], ["O", 0.9761, 0.0793, 0.8604], ["O", 0.1171, 0.6301, 0.2313], ["Lu", 0.9562, 0.1967, 0.3759], ["Lu", 0.1208, 0.2297, 0.7944], ["N", 0.5376, 0.841, 0.3049], ["Lu", 0.9367, 0.6803, 0.2278], ["O", 0.997, 0.9352, 0.5197], ["N", 0.4579, 0.4003, 0.616], ["O", 0.7068, 0.0185, 0.8061], ["O", 0.79, 0.5798, 0.4189], ["Lu", 0.6014, 0.6466, 0.6157], ["O", 0.8205, 0.8641, 0.6231], ["O", 0.3163, 0.8411, 0.5168], ["Lu", 0.7724, 0.8894, 0.8401], ["Lu", 0.2421, 0.0293, 0.2843], ["O", 0.2192, 0.1434, 0.3496], ["O", 0.7013, 0.8311, 0.4806], ["O", 0.1169, 0.2452, 0.4393], ["O", 0.3979, 0.1967, 0.7278], ["O", 0.5571, 0.1771, 0.5163], ["Lu", 0.4323, 0.5676, 0.7672], ["Lu", 0.5794, 0.365, 0.6888], ["O", 0.179, 0.4855, 0.5131], ["O", 0.5263, 0.1789, 0.6247], ["O", 0.4532, 0.3877, 0.4895], ["O", 0.5191, 0.9418, 0.4348], ["Lu", 0.0878, 0.9251, 0.7776], ["O", 0.4125, 0.6387, 0.5766], ["O", 0.2463, 0.3765, 0.7235], ["O", 0.7088, 0.2754, 0.2738], ["O", 0.7695, 0.3668, 0.704], ["O", 0.5845, 0.1856, 0.8231], ["O", 0.0193, 0.591, 0.4912], ["O", 0.4485, 0.0827, 0.2314], ["Lu", 0.9294, 0.4055, 0.2617], ["Lu", 0.5659, 0.6626, 0.2778], ["Lu", 0.5966, 0.3765, 0.5536], ["O", 0.8962, 0.7613, 0.8338], ["O", 0.8121, 0.387, 0.573], ["Lu", 0.991, 0.5692, 0.3991], ["Lu", 0.3501, 0.0368, 0.5483], ["O", 0.5877, 0.701, 0.702], ["Lu", 0.3883, 0.2495, 0.414], ["O", 0.7049, 0.601, 0.5346], ["N", 0.8208, 0.4457, 0.1775], ["Lu", 0.7006, 0.1594, 0.5979], ["O", 0.3285, 0.3948, 0.8357], ["Lu", 0.2606, 0.2272, 0.6641], ["Lu", 0.7735, 0.6668, 0.7448], ["Lu", 0.0204, 0.8785, 0.6386], ["Lu", 0.9599, 0.3753, 0.5106], ["O", 0.9047, 0.3474, 0.4206], ["Lu", 0.2574, 0.4959, 0.4243], ["Lu", 0.5616, 0.063, 0.3139], ["O", 0.2885, 0.8191, 0.641], ["O", 0.3314, 0.9273, 0.3304], ["Lu", 0.7245, 0.9292, 0.6916], ["Lu", 0.1914, 0.665, 0.5716], ["O", 0.3258, 0.6808, 0.7657], ["Lu", 0.3929, 0.0142, 0.6857], ["O", 0.5673, 0.4508, 0.2682], ["Lu", 0.432, 0.2588, 0.814], ["O", 0.77, 0.741, 0.2319], ["Lu", 0.6545, 0.877, 0.3871], ["O", 0.4446, 0.6474, 0.4553], ["N", 0.9944, 0.7357, 0.712], ["O", 0.8128, 0.1535, 0.5159], ["Lu", 0.4777, 0.8827, 0.7968], ["Lu", 0.8974, 0.7815, 0.3503], ["O", 0.9034, 0.9708, 0.3814], ["O", 0.0888, 0.5285, 0.6498], ["Lu", 0.6059, 0.5986, 0.4516], ["Lu", 0.3052, 0.7167, 0.2986], ["Lu", 0.0829, 0.0295, 0.4398], ["Lu", 0.5869, 0.3135, 0.2144], ["O", 0.6344, 0.9373, 0.5879], ["N", 0.8983, 0.5633, 0.3076], ["O", 0.2226, 0.1076, 0.828], ["O", 0.7263, 0.5724, 0.6582], ["O", 0.0398, 0.8662, 0.2747], ["O", 0.7376, 0.0946, 0.3671], ["O", 0.8326, 0.1559, 0.6668], ["Lu", 0.6797, 0.4385, 0.3407], ["Lu", 0.832, 0.9757, 0.5441], ["O", 0.0844, 0.082, 0.7192], ["Lu", 0.0484, 0.3291, 0.6786], ["O", 0.5772, 0.4674, 0.7696], ["O", 0.5557, 0.7395, 0.8282], ["O", 0.2832, 0.0555, 0.4634], ["O", 0.0529, 0.3202, 0.3022], ["O", 0.2326, 0.0391, 0.6215], ["O", 0.2804, 0.904, 0.7637], ["N", 0.2118, 0.6455, 0.3821], ["O", 0.3448, 0.5541, 0.2651], ["Lu", 0.3131, 0.4192, 0.5538], ["O", 0.6699, 0.6881, 0.3585], ["H", 0.1547, 0.621, 0.1947], ["H", 0.2524, 0.2046, 0.1935], ["H", 0.4357, 0.0202, 0.1998], ["H", 0.8127, 0.8379, 0.22], ["H", 0.3325, 0.4234, 0.8753], ["H", 0.048, 0.0664, 0.8788], ["H", 0.623, 0.1817, 0.86], ["H", 0.9086, 0.7107, 0.865]]}, "definitions": "The barrier for holes is the channel's valence edge less the insulator's, and that for electrons is the insulator's conduction edge less the channel's. By our own rule, the glass's valence edge passes over one filled level for every 20 anions, which in oxides usually puts it 0.2 to 0.7 eV under the highest, and with nitrogen can put it further. Its conduction edge passes over up to as many empty levels that are spread over fewer than ten atoms.", "notes_on_the_results": {"why_null": "Most of this design's stacks have no gap, so charge can cross their interfaces and pin the line-up. The mean barriers are left null, as are those of each stack with no gap."}, "run_times": ["r²SCAN and HSE06 on the channel in our DFT code, 2 runs (3 to 12 atoms): 8 to 30 s each on 16 vCPUs (AMD EPYC, Intel Xeon).", "melt, quench and vibrations of the glass with PET-MAD, 6 runs (102 atoms): 1,807 to 3,813 s each on 4 vCPUs (AMD EPYC).", "r²SCAN relaxation of the glass in our DFT code, 6 runs (102 atoms): 217 to 695 s each on 16 vCPUs (AMD EPYC).", "levels of the glass in our DFT code, once with HSE06 and twice with dielectric-dependent PBE0, 6 runs (102 atoms): 584 to 1,230 s each on 16 vCPUs (AMD EPYC, Intel Xeon).", "melt and quench of the film with PET-MAD, 16 runs (121 atoms): 1,687 to 3,472 s each on 4 vCPUs (AMD EPYC).", "relaxation of the sheet on the film with PET-MAD and D3, 16 runs (157 atoms): 213 to 610 s each on 4 vCPUs (AMD EPYC, Intel Xeon).", "r²SCAN+rVV10 relaxation of the stack in our DFT code, 16 runs (157 atoms): 114 to 270 s each on 16 vCPUs (AMD EPYC, Intel Xeon)."]}